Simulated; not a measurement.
{"formula": "Y0.1In0.9TaO4", "space_group": "P2/c", "property": "random alloy", "of": {"alloy": "Y1-xInxTaO4", "x": 0.9}, "method": {"name": "r²SCAN on a special quasirandom cell of 120 atoms, at 0 K and without the entropy of mixing; the gap is HSE06's without spin–orbit coupling, self-consistent on one k-point, plus what a dense mesh adds in the end members, and with degenerate band edges averaged", "program": "The DFT code, and icet 4.0 for the arrangement"}, "notes": ["A point with no name holds a band edge of an end member, and in the alloy may lie on a valley's slope.", "In our tests two codes' mixing energies differed by up to 1.3 meV per atom, which here would be 0.09 eV in the interaction parameter.", "The cell holds only 2 Y atoms, so it is a rough stand-in for a random alloy.", "The distances are means over each shared site's 6 nearest atoms.", "Coordinates of k are in the reciprocal axes of the conventional cell."], "values": {"band_gap_eV": 5.33, "band_gap_with_spin_orbit_eV": 5.32, "gap_type": "indirect", "valence_top_at": "near k = (0.33, 0, −0.26)", "conduction_bottom_at": "near k = (0.13, 0, 0.45)", "least_direct_gap_eV": 5.61, "gaps_to_the_conduction_edge_at_other_points_eV": {"zone-boundary point k = (0, 0.5, 0)": 5.62, "Γ": 5.64, "near k = (0.28, 0.37, −0.37)": 5.68, "near k = (0.28, 0.48, −0.26)": 5.7}, "bowing_at_this_x_eV": null, "end_members_gaps_in_this_structure_eV": {"YTaO4": 5.7}, "mixing_energy_meV_per_atom": 4.5, "interaction_parameter_eV_per_shared_site": 0.302, "formation_energy_eV_per_atom": -2.721, "density_g_per_cm3": 8.13, "volume_Å3_per_atom": 12.17, "volume_above_vegards_law_percent": 0.4, "mean_nearest_neighbour_distances_Å": {"Y–O": 2.26, "In–O": 2.17}}, "structure": {"cell": {"a": 4.871, "b": 5.794, "c": 5.175, "beta": 91.6}, "sites": [[{"Y": 0.1, "In": 0.9}, "2e", 0, 0.1803, 0.25], ["Ta", "2f", 0.5, 0.6742, 0.25], ["O", "4g", 0.2408, 0.1194, 0.6002], ["O", "4g", 0.2861, 0.3982, 1.0609]], "relaxed_in": "r²SCAN", "starting_structure": "one between the relaxed YTaO4 and InTaO4, both begun in the structure of YTaO4, which is a measured one from the Crystallography Open Database"}, "ground_state": {"method": "r²SCAN", "program": "dft", "energy_above_hull_meV_per_atom": 5}, "notes_on_the_results": {"notes": ["The bowing has no value, since the end members' structures differ too much. Taken as they stand, the gaps would give 1.27 eV.", "That figure is of the gap from near k = (0.33, 0, −0.26) to near k = (0.13, 0, 0.45), which is 6.56 eV in YTaO4 and 5.32 in InTaO4.", "In the form that it relaxes to, InTaO4 has a gap of 5.32 eV.", "InTaO4 keeps this space group, but differs much from YTaO4 in its atoms' places or its cell's shape, and the mixing energy and Vegard's law are taken from that form.", "The structure is the supercell's average, in YTaO4's symmetry, and the atoms lie up to 0.10 Å from its sites. A learned potential took the relaxation's first steps, and DFT finished it.", "The formation energy is relative to tetragonal In, hcp Y (ferromagnetic in r²SCAN, unlike the real metal; the moments lower that metal by about 40 meV per Y atom), bcc Ta and O₂ molecules."], "on_the_method": {"known_error": "In our tests on 35 oxides of early transition metals to which it gave over 4 eV, HSE06's gap was always wider than the measured one, mostly an edge of absorption, by 1.0 eV on average."}}, "run_times": {"this_property": ["r²SCAN single point, 8 runs (12 atoms): from 6 s (48 k-points) to 18 s (256 k-points) on 4 vCPUs, summing to 1.7 min.", "r²SCAN relaxation, 4 runs (12 atoms): from 8 s (48 k-points, 2 steps) to 18 s (72 k-points, 6 steps) on 4 vCPUs, summing to 57 s.", "r²SCAN relaxation (120 atoms, 2×2×2 k-mesh, 4 steps): 79 s on 16 vCPUs (AMD EPYC).", "r²SCAN single point with band energies, 3 runs: from 7 s (12 atoms, 72 k-points, bands at 149 k-points) to 66 s (120 atoms, 1 k-point, bands at 13 k-points) on 16 vCPUs (AMD EPYC), summing to 81 s.", "r²SCAN single point with band energies, 7 runs (12 atoms): from 7 s (72 k-points, bands at 15 k-points) to 10 s (72 k-points, bands at 39 k-points) on 4 vCPUs (AMD EPYC), summing to 56 s.", "r²SCAN+SOC single point with band energies (12 atoms, 48 k-points, bands at 16 k-points): 7 s on 16 vCPUs (AMD EPYC).", "r²SCAN+SOC single point with band energies, 2 runs (12 atoms, 10 k-points, bands at 9 k-points): 14 to 15 s each on 4 vCPUs (AMD EPYC).", "The learned potential PET-MAD, first guess at the structure, which DFT may not use (12 atoms): 13 s on 4 vCPUs (Intel Xeon).", "The learned potential PET-MAD, relaxations of the shaken end members, with the choice of their supercell (120 atoms): 30 s on 4 vCPUs (Intel Xeon).", "HSE06 single point with band energies, 4 runs (12 atoms, bands at 9 k-points): from 12 s (40 k-points) to 24 s (10 k-points) on 16 vCPUs (AMD EPYC), summing to 72 s.", "icet and the learned potential PET-MAD, search for a special quasirandom structure, and its relaxation to start DFT from (120 atoms): 43 s on 4 vCPUs (Intel Xeon).", "HSE06 single point with unfolded bands (120 atoms, 1 k-point, bands at 9 k-points): 66 min on 16 vCPUs (AMD EPYC).", "Together these used 19 vCPU-hours.", "Of these, the runs added for a random alloy's supercell (methods run: r²SCAN, a learned potential, HSE06, r²SCAN+SOC) used 19 vCPU-hours.", "A calculation may also rest on runs that weren't added for it.", "Its runs, timed or not, include those on its pure end members."]}}